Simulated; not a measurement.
{"formula": "Fe4Ni15Ir", "space_group": "P4/mmm", "property": "orbital make-up of the electronic states", "method": {"name": "r²SCAN, with Löwdin's projections of the states", "program": "our DFT code", "known_error": "In our tests on 61 crystals, our DFT code and VASP agreed within 0.05 eV on a centre and 1 point on a share nine times in ten, but another choice of orbitals often changes a share by 10 to 60% of itself, and typically moves a centre by 0.1 eV, or by 0.3 for an early metal's d and 0.7 for a metal's p."}, "notes": ["Our DFT code projects the states on free atoms' orbitals, made orthogonal by Löwdin's method, and our own script averages over energy, so counts and shares are approximate.", "A shell's centre is the mean energy of the middle 80% of its filled states, over all its element's atoms, and its marks are the means around their 10% and 90% points. Its count includes its share of the bonds, so a formally empty shell has one too.", "Energies are from the Fermi level, and states are counted down to −12 eV. A shell may have gaps between its marks, so its centre is a mean and needn't be a level. Weight in a distant band can pull a mark far out, and the centre too.", "Densities of states are of both spins, and are converged to about 5%, except beside narrow peaks and in dips. Those at the Fermi level are averaged over about 0.1 eV, so beside a steep edge they take in its tail.", "The rest of the states lies in shells that aren't named, such as most elements' outer s, or in no orbital, as between the atoms. Most metals' empty p shells aren't projected on, so their neighbours' counts and shares take in part of that weight.", "These states are calculated without spin–orbit coupling, which would split Ir 5d.", "The remaining notes are on the crystal's structure and ground state.", "r²SCAN puts the magnetic metals Cr, Fe and Co too low in energy beside many of their compounds, so one that has been made can seem unstable, most of all where that element is among its competing phases.", "The magnetic orders were compared without spin–orbit coupling, which is strong on Ir, and can change which is lowest.", "r²SCAN can give a metal moments that are too large, or that the real one lacks, and can choose the wrong order."], "values": {"filled_shells": {"Fe 3d": {"electrons_per_atom": 6.6, "centre_eV": -3.81, "lower_mark_eV": -5.6, "upper_mark_eV": -1.5}, "Ni 3d": {"electrons_per_atom": 8.8, "centre_eV": -2.5, "lower_mark_eV": -4.5, "upper_mark_eV": -1.0}, "Ir 5d": {"electrons_per_atom": 8.1, "centre_eV": -3.57, "lower_mark_eV": -5.9, "upper_mark_eV": -0.7}}, "states_at_the_fermi_level_per_eV_per_atom": 0.77, "mean_states_per_eV_per_atom_in_ranges_from_the_fermi_level": {"−1.5 to 0 eV": 1.17, "−0.3 to 0 eV": 0.62, "0 to 0.3 eV": 0.87, "0 to 1.5 eV": 0.95}, "shares_at_the_fermi_level_percent": {"Ni 3d": 72, "Fe 3d": 9, "Ir 5d": 8, "the rest": 12}, "states_at_the_fermi_level_per_eV_per_atom_of_its_element": {"Fe 3d": 0.33, "Ni 3d": 0.74, "Ir 5d": 1.19}}, "structure": {"cell": {"a": 3.531, "c": 17.675}, "sites": [["Fe", "2g", 0, 0, 0.2037], ["Fe", "2g", 0, 0, 0.4011], ["Ni", "1c", 0.5, 0.5, 0], ["Ni", "2e", 0, 0.5, 0.5], ["Ni", "2h", 0.5, 0.5, 0.2029], ["Ni", "2h", 0.5, 0.5, 0.4011], ["Ni", "4i", 0, 0.5, 0.1043], ["Ni", "4i", 0, 0.5, 0.3022], ["Ir", "1a", 0, 0, 0]], "relaxed_in": "r²SCAN", "starting_structure": "a calculated one from the Alexandria database"}, "ground_state": {"method": "r²SCAN", "program": "our DFT code", "energy_above_hull_meV_per_atom": 16, "magnetic_order": "ferromagnetic"}, "notes_on_the_results": {"notes": ["Within 1.5 eV of the Fermi level the density of states, per eV and atom and averaged over about 0.1 eV, is highest (3.06) at the lower end of that range. Within 1.5 eV of the Fermi level it is lowest (0.45) at the upper end of that range."]}, "run_times": {"this_property": ["Our DFT code, r²SCAN single point with density of states (20 atoms, 300 k-points, 1,444-point k-mesh for the density of states, spin-polarised): 4.7 min on 16 vCPUs (Intel Xeon)."]}}